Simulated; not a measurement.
{"formula": "HfFe2Pd8", "space_group": "C2/m", "property": "magnetic ground state among collinear orders", "method": {"name": "r²SCAN", "program": "dft", "known_error": "On metals of V to Ni other than oxides and halides in our tests, it told rightly whether a magnet has a net moment or is an antiferromagnet in 82 of 96, made strong magnets' net moments 14% too large on average, and gave moments to 13 of 22 that have no magnetic order. Its competing phases and elements may have used any of our builds. Put on one zero, their energies agreed within 0.13 meV per atom in nine of ten, but about one magnetic run in fifty ended in another state."}, "notes": ["The moments are spins alone, and a site's is that within a sphere whose radius is about 0.4 of its atom's shortest bond.", "A label such as Pd1 counts that element's sites, in the structure's order.", "The values with spin–orbit coupling rest on a further run, with no atom moved and the spins started along c. All the others leave it out.", "Moments that are too large can reverse the polarisation's sign, as they do in iron.", "r²SCAN puts the magnetic metals Cr, Fe and Co too low in energy beside many of their compounds, so one that has been made can seem unstable, most of all where that element is among its competing phases.", "In our tests r²SCAN made most magnetic metals' net moments too large, a few by over half. A weak moment can be several times too large, and even a large one may not be real."], "caution": "Some of these results are doubtful; see the notes after them.", "values": {"magnetic_order": "ferromagnetic", "kind_of_order_is_decided_in_this_method": true, "net_moment_μB_per_formula_unit": 7.54, "magnetisation_T": 0.53, "site_moments_μB": {"Hf": -0.1, "Fe": 3.45, "Pd1": 0.2, "Pd2": 0.16, "Pd3": 0.14, "Pd4": 0.09}, "spin_polarisation_at_fermi_level_percent": -25, "with_spin_orbit": {"sizes_of_spin_moments_μB": {"Fe": 3.45, "Pd": {"from": 0.08, "to": 0.2}}, "net_spin_moment_μB_per_formula_unit": 7.49}, "without_it_on_the_same_k_points": {"sizes_of_spin_moments_μB": {"Fe": 3.45, "Pd": {"from": 0.08, "to": 0.2}}, "net_spin_moment_μB_per_formula_unit": 7.49}, "list_of_orders": [{"order": "parallel spins", "energy_meV_per_magnetic_atom": 0}, {"order": "spins opposed in none of the Fe–Fe pairs at 3.00 Å, none at 4.65 Å and half at 5.87 Å", "energy_meV_per_magnetic_atom": 10.8}, {"order": "spins opposed in none of the Fe–Fe pairs at 3.00 Å, none at 4.65 Å and all at 5.87 Å", "energy_meV_per_magnetic_atom": 22}, {"order": "spins opposed in none of the Fe–Fe pairs at 3.00 Å, all at 4.65 Å and none at 5.87 Å", "energy_meV_per_magnetic_atom": 47}, {"order": "spins opposed in all of the Fe–Fe pairs at 3.00 Å, none at 4.65 Å and none at 5.87 Å", "energy_meV_per_magnetic_atom": 68}]}, "structure": {"cell": {"a": 13.867, "b": 3.981, "c": 6.258, "beta": 107.85}, "sites": [["Hf", "2a", 0, 0, 0], ["Fe", "4i", 0.2776, 0, 0.3493], ["Pd", "4i", 0.1037, 0, 0.4616], ["Pd", "4i", 0.1819, 0, 0.9204], ["Pd", "4i", 0.3554, 0, 0.7998], ["Pd", "4i", 0.4563, 0, 0.2724]], "relaxed_in": "r²SCAN", "starting_structure": "a calculated one from the Alexandria database"}, "ground_state": {"method": "r²SCAN", "program": "dft", "energy_above_hull_meV_per_atom": 49}, "notes_on_the_results": {"notes": ["By their coarse meshes of k-points, the list's energies can be several meV off.", "The polarisation is averaged over about 0.1 eV, and is negative since it favours the minority spin.", "This is the lowest state found from 14 collinear starts. The list's distances and energies, per Fe, are from rougher runs with fewer k-points, on the structure relaxed from parallel spins. With the two compared states relaxed and with the full k-points, the best other state of short period (spins opposed in none of the pairs at 3.00 Å, none at 4.65 Å and all at 5.87 Å) lies 19.4 meV per Fe higher. An order that turns over less often, as with two layers up and two down, or unevenly, as with one spin in four, lies closer to parallel spins, at +9.8 meV per Fe with the full k-points, but isn't counted as the best other state. The list leaves out further states, from +73 up."]}}